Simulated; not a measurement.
{"series": "H, at the dangling bond that H193 leaves in a stack of amorphous HfO₂ on monolayer MoS₂, and in stacks of the same bonding, by the sheet's metal", "what_changes": "the sheet's metal", "about": "These values are gathered from the members' own records, and the series may have further members that aren't given here. A pair of members is compared in the methods that have both. The methods disagree on it if two put it in opposite orders, each by more than any stated margin, and it's otherwise too close to tell if one is within that margin. Signs are counted likewise. A percentage is null where the mean size is within the margin. Agreement between methods doesn't show that they're right.", "quantities": [{"quantity": "the binding energy against the free atoms or radicals, in eV, with the Fermi level at mid-gap in the material that each member names", "methods_and_checks": [{"for": ["Mo: a dangling bond on O, backed by two Hf, with monolayer MoS₂"], "about": "Plane-wave PAW DFT, with waves that fade out about a cutoff of 510 eV and end at 561, the one k-point (¼, ¼, ¼) and 0.01 eV of Gaussian smearing. The meta-GGA r²SCAN and the screened hybrid HSE06 each relaxed all the atoms, at a fixed lattice. In this stack r²SCAN has rVV10 and HSE06 has D3(BJ), and the others have no dispersion. In the model that corrects for periodic images, the sheet has its bulk crystal's permittivities over one layer's spacing, and a further 0.6 Å of vacuum, with smoothed edges, parts it from the insulator on each side. That width was fitted to the far atoms' potentials in 58 charged states of such stacks with glasses, and in five with h-BN. The learned potential PET-MAD proposed the forms. Each defect is in its lowest held charge, and a group such as OH is whole unless a note says otherwise. A layer's band edges are calculated apart, in the same functional on a k-mesh, and lined up by the potential at its inner atoms. They are the bulk material's, and lack a thin layer's confinement, though a monolayer's are those of the lone sheet. A crystal's have r²SCAN's shift from spin–orbit coupling, which nothing else has, and a glass's lie in the tails of its bands. Against 10 measured activation energies of H₂'s reaction with dangling bonds and of the H's loss, with zero-point terms, HSE06 was 0.35 eV off on average (16% of their size). That missed our marks, but beat predicting no change between like cases. The others' mean misses were: HISS 0.36 eV (17%), r²SCAN 0.39 eV (18%). At the Si and Ge of a channel, its barriers counted from H₂ in the gas were on average 0.33 eV too low (21%), and its energies to free an H atom 0.48 eV too high (18%). Some of the measured barriers count from H₂ dissolved in the oxide, which could move that first error by 0.1 eV (6%) either way. Those are all in Si, SiGe, SiC or SiO₂, and no other material's, passivant's or step's energy was checked. r²SCAN's anharmonic X–H stretches were on average 2.6% from 12 measured ones, some of them on free surfaces. That failed our check, as it did no better between like cases than predicting no change. Against 10 measured levels of dangling bonds at Si and SiC under SiO₂, HSE06 was 0.58 eV off on average (28% of the gap). That failed our check, as it did no better between like cases than predicting no change. On Si its +1/0 levels were on average 0.31 eV too low (28%), and its 0/−1 levels 0.13 eV too high (12%). On SiC those of a C adatom over a second-layer C, which may not be the measured centre, were 2.01 eV too high (62%). Against 46 measured levels of main-group defects in bulk crystals, placed in the middle of such stacks' channels, HSE06 gave a value for 43, and was 0.13 eV off on average (7% of the gap). That missed our marks, but beat predicting no change between like cases. Against 24 measured levels of transition metals placed likewise, HSE06 was 0.18 eV off on average (13% of the gap). That passed our check. Against 9 measured levels in insulators, which are less surely assigned, HSE06 gave a value for 7, and was 0.54 eV off on average (8% of the insulator's calculated gap), mostly too low. That missed our marks, but beat predicting no change between like cases. Against 36 measured valence offsets at insulators, HSE06 was 0.73 eV off on average (36% of their size), mostly too low. That missed our marks, but beat predicting no change between like cases. HSE06's isotropic hyperfine couplings were a median of 22% from 9 measured ones. That missed our marks, but beat predicting no change between like cases."}, {"for": ["W: a dangling bond on O, backed by two Hf, with monolayer WS₂"], "about": "Plane-wave PAW DFT, with waves that fade out about a cutoff of 510 eV and end at 561, the one k-point (¼, ¼, ¼) and 0.01 eV of Gaussian smearing. The meta-GGA r²SCAN and the screened hybrid HSE06 each relaxed all the atoms, at a fixed lattice. In this stack r²SCAN has rVV10 and HSE06 has D3(BJ), and the others have no dispersion. In the model that corrects for periodic images, the sheet has its bulk crystal's permittivities over one layer's spacing, and a further 0.6 Å of vacuum, with smoothed edges, parts it from the insulator on each side. That width was fitted to the far atoms' potentials in 58 charged states of such stacks with glasses, and in five with h-BN. The learned potential PET-MAD proposed the forms. Each defect is in its lowest held charge, and a group such as OH is whole unless a note says otherwise. A layer's band edges are calculated apart, in the same functional on a k-mesh, and lined up by the potential at its inner atoms. They are the bulk material's, and lack a thin layer's confinement, though a monolayer's are those of the lone sheet. A crystal's have r²SCAN's shift from spin–orbit coupling, which nothing else has, and a glass's lie in the tails of its bands. Against 10 measured activation energies of H₂'s reaction with dangling bonds and of the H's loss, with zero-point terms, HSE06 was 0.35 eV off on average (16% of their size). That missed our marks, but beat predicting no change between like cases. The others' mean misses were: HISS 0.36 eV (17%), r²SCAN 0.39 eV (18%). At the Si and Ge of a channel, its barriers counted from H₂ in the gas were on average 0.33 eV too low (21%), and its energies to free an H atom 0.48 eV too high (18%). Some of the measured barriers count from H₂ dissolved in the oxide, which could move that first error by 0.1 eV (6%) either way. Those are all in Si, SiGe, SiC or SiO₂, and no other material's, passivant's or step's energy was checked. r²SCAN's anharmonic X–H stretches were on average 2.6% from 12 measured ones, some of them on free surfaces. That failed our check, as it did no better between like cases than predicting no change. Against 10 measured levels of dangling bonds at Si and SiC under SiO₂, HSE06 was 0.58 eV off on average (28% of the gap). That failed our check, as it did no better between like cases than predicting no change. On Si its +1/0 levels were on average 0.31 eV too low (28%), and its 0/−1 levels 0.13 eV too high (12%). On SiC those of a C adatom over a second-layer C, which may not be the measured centre, were 2.01 eV too high (62%). Against 46 measured levels of main-group defects in bulk crystals, placed in the middle of such stacks' channels, HSE06 gave a value for 43, and was 0.13 eV off on average (7% of the gap). That missed our marks, but beat predicting no change between like cases. Against 24 measured levels of transition metals placed likewise, HSE06 was 0.18 eV off on average (13% of the gap). That passed our check. Against 9 measured levels in insulators, which are less surely assigned, HSE06 gave a value for 7, and was 0.54 eV off on average (8% of the insulator's calculated gap), mostly too low. That missed our marks, but beat predicting no change between like cases. Against 36 measured valence offsets at insulators, HSE06 was 0.73 eV off on average (36% of their size), mostly too low. That missed our marks, but beat predicting no change between like cases. HSE06's isotropic hyperfine couplings were a median of 22% from 9 measured ones. That missed our marks, but beat predicting no change between like cases."}], "members": [{"member": "Mo: a dangling bond on O, backed by two Hf, with monolayer MoS₂", "note": "At mid-gap HSE06 has the charge −1 when bare, and 0 with the passivant.", "HSE06": 4.27, "HISS": 4.43, "r²SCAN": 4.01}, {"member": "W: a dangling bond on O, backed by two Hf, with monolayer WS₂", "note": "At mid-gap HSE06 has the charge −1 when bare, and 0 with the passivant.", "HSE06": 3.86, "HISS": 3.97, "r²SCAN": 3.66}], "agreement": {"margin": 0.05, "all methods": {"on_each_member's_sign": {"agree": 2, "disagree": 0}, "on_each_pair's_order": {"agree": 1, "disagree": 0}}, "HISS against HSE06": {"on_each_member's_sign": {"agree": 2, "disagree": 0}, "on_each_pair's_order": {"agree": 1, "disagree": 0}, "mean_difference": 0.135, "mean_absolute_difference_as_percent_of_the_mean_size": 3.3, "mean_absolute_difference_in_changes_between_members_as_percent_of_their_mean_size": 12.2}, "r²SCAN against HSE06": {"on_each_member's_sign": {"agree": 2, "disagree": 0}, "on_each_pair's_order": {"agree": 1, "disagree": 0}, "mean_difference": -0.23, "mean_absolute_difference_as_percent_of_the_mean_size": 5.7, "mean_absolute_difference_in_changes_between_members_as_percent_of_their_mean_size": 14.6}}}, {"quantity": "the energy that passivation takes up, in eV, with atoms exchanged with their elements and the Fermi level at mid-gap in the material that each member names", "methods_and_checks": [{"for": ["Mo: a dangling bond on O, backed by two Hf, with monolayer MoS₂"], "about": "Plane-wave PAW DFT, with waves that fade out about a cutoff of 510 eV and end at 561, the one k-point (¼, ¼, ¼) and 0.01 eV of Gaussian smearing. The meta-GGA r²SCAN and the screened hybrid HSE06 each relaxed all the atoms, at a fixed lattice. In this stack r²SCAN has rVV10 and HSE06 has D3(BJ), and the others have no dispersion. In the model that corrects for periodic images, the sheet has its bulk crystal's permittivities over one layer's spacing, and a further 0.6 Å of vacuum, with smoothed edges, parts it from the insulator on each side. That width was fitted to the far atoms' potentials in 58 charged states of such stacks with glasses, and in five with h-BN. The learned potential PET-MAD proposed the forms. Each defect is in its lowest held charge, and a group such as OH is whole unless a note says otherwise. A layer's band edges are calculated apart, in the same functional on a k-mesh, and lined up by the potential at its inner atoms. They are the bulk material's, and lack a thin layer's confinement, though a monolayer's are those of the lone sheet. A crystal's have r²SCAN's shift from spin–orbit coupling, which nothing else has, and a glass's lie in the tails of its bands. Against 10 measured activation energies of H₂'s reaction with dangling bonds and of the H's loss, with zero-point terms, HSE06 was 0.35 eV off on average (16% of their size). That missed our marks, but beat predicting no change between like cases. The others' mean misses were: HISS 0.36 eV (17%), r²SCAN 0.39 eV (18%). At the Si and Ge of a channel, its barriers counted from H₂ in the gas were on average 0.33 eV too low (21%), and its energies to free an H atom 0.48 eV too high (18%). Some of the measured barriers count from H₂ dissolved in the oxide, which could move that first error by 0.1 eV (6%) either way. Those are all in Si, SiGe, SiC or SiO₂, and no other material's, passivant's or step's energy was checked. r²SCAN's anharmonic X–H stretches were on average 2.6% from 12 measured ones, some of them on free surfaces. That failed our check, as it did no better between like cases than predicting no change. Against 10 measured levels of dangling bonds at Si and SiC under SiO₂, HSE06 was 0.58 eV off on average (28% of the gap). That failed our check, as it did no better between like cases than predicting no change. On Si its +1/0 levels were on average 0.31 eV too low (28%), and its 0/−1 levels 0.13 eV too high (12%). On SiC those of a C adatom over a second-layer C, which may not be the measured centre, were 2.01 eV too high (62%). Against 46 measured levels of main-group defects in bulk crystals, placed in the middle of such stacks' channels, HSE06 gave a value for 43, and was 0.13 eV off on average (7% of the gap). That missed our marks, but beat predicting no change between like cases. Against 24 measured levels of transition metals placed likewise, HSE06 was 0.18 eV off on average (13% of the gap). That passed our check. Against 9 measured levels in insulators, which are less surely assigned, HSE06 gave a value for 7, and was 0.54 eV off on average (8% of the insulator's calculated gap), mostly too low. That missed our marks, but beat predicting no change between like cases. Against 36 measured valence offsets at insulators, HSE06 was 0.73 eV off on average (36% of their size), mostly too low. That missed our marks, but beat predicting no change between like cases. HSE06's isotropic hyperfine couplings were a median of 22% from 9 measured ones. That missed our marks, but beat predicting no change between like cases."}, {"for": ["W: a dangling bond on O, backed by two Hf, with monolayer WS₂"], "about": "Plane-wave PAW DFT, with waves that fade out about a cutoff of 510 eV and end at 561, the one k-point (¼, ¼, ¼) and 0.01 eV of Gaussian smearing. The meta-GGA r²SCAN and the screened hybrid HSE06 each relaxed all the atoms, at a fixed lattice. In this stack r²SCAN has rVV10 and HSE06 has D3(BJ), and the others have no dispersion. In the model that corrects for periodic images, the sheet has its bulk crystal's permittivities over one layer's spacing, and a further 0.6 Å of vacuum, with smoothed edges, parts it from the insulator on each side. That width was fitted to the far atoms' potentials in 58 charged states of such stacks with glasses, and in five with h-BN. The learned potential PET-MAD proposed the forms. Each defect is in its lowest held charge, and a group such as OH is whole unless a note says otherwise. A layer's band edges are calculated apart, in the same functional on a k-mesh, and lined up by the potential at its inner atoms. They are the bulk material's, and lack a thin layer's confinement, though a monolayer's are those of the lone sheet. A crystal's have r²SCAN's shift from spin–orbit coupling, which nothing else has, and a glass's lie in the tails of its bands. Against 10 measured activation energies of H₂'s reaction with dangling bonds and of the H's loss, with zero-point terms, HSE06 was 0.35 eV off on average (16% of their size). That missed our marks, but beat predicting no change between like cases. The others' mean misses were: HISS 0.36 eV (17%), r²SCAN 0.39 eV (18%). At the Si and Ge of a channel, its barriers counted from H₂ in the gas were on average 0.33 eV too low (21%), and its energies to free an H atom 0.48 eV too high (18%). Some of the measured barriers count from H₂ dissolved in the oxide, which could move that first error by 0.1 eV (6%) either way. Those are all in Si, SiGe, SiC or SiO₂, and no other material's, passivant's or step's energy was checked. r²SCAN's anharmonic X–H stretches were on average 2.6% from 12 measured ones, some of them on free surfaces. That failed our check, as it did no better between like cases than predicting no change. Against 10 measured levels of dangling bonds at Si and SiC under SiO₂, HSE06 was 0.58 eV off on average (28% of the gap). That failed our check, as it did no better between like cases than predicting no change. On Si its +1/0 levels were on average 0.31 eV too low (28%), and its 0/−1 levels 0.13 eV too high (12%). On SiC those of a C adatom over a second-layer C, which may not be the measured centre, were 2.01 eV too high (62%). Against 46 measured levels of main-group defects in bulk crystals, placed in the middle of such stacks' channels, HSE06 gave a value for 43, and was 0.13 eV off on average (7% of the gap). That missed our marks, but beat predicting no change between like cases. Against 24 measured levels of transition metals placed likewise, HSE06 was 0.18 eV off on average (13% of the gap). That passed our check. Against 9 measured levels in insulators, which are less surely assigned, HSE06 gave a value for 7, and was 0.54 eV off on average (8% of the insulator's calculated gap), mostly too low. That missed our marks, but beat predicting no change between like cases. Against 36 measured valence offsets at insulators, HSE06 was 0.73 eV off on average (36% of their size), mostly too low. That missed our marks, but beat predicting no change between like cases. HSE06's isotropic hyperfine couplings were a median of 22% from 9 measured ones. That missed our marks, but beat predicting no change between like cases."}], "members": [{"member": "Mo: a dangling bond on O, backed by two Hf, with monolayer MoS₂", "note": "At mid-gap HSE06 has the charge −1 when bare, and 0 with the passivant.", "HSE06": -2.01, "HISS": -2.17, "r²SCAN": -1.68}, {"member": "W: a dangling bond on O, backed by two Hf, with monolayer WS₂", "note": "At mid-gap HSE06 has the charge −1 when bare, and 0 with the passivant.", "HSE06": -1.59, "HISS": -1.7, "r²SCAN": -1.32}], "agreement": {"margin": 0.05, "all methods": {"on_each_member's_sign": {"agree": 2, "disagree": 0}, "on_each_pair's_order": {"agree": 1, "disagree": 0}}, "HISS against HSE06": {"on_each_member's_sign": {"agree": 2, "disagree": 0}, "on_each_pair's_order": {"agree": 1, "disagree": 0}, "mean_difference": -0.135, "mean_absolute_difference_as_percent_of_the_mean_size": 7.5, "mean_absolute_difference_in_changes_between_members_as_percent_of_their_mean_size": 11.9}, "r²SCAN against HSE06": {"on_each_member's_sign": {"agree": 2, "disagree": 0}, "on_each_pair's_order": {"agree": 1, "disagree": 0}, "mean_difference": 0.3, "mean_absolute_difference_as_percent_of_the_mean_size": 16.7, "mean_absolute_difference_in_changes_between_members_as_percent_of_their_mean_size": 14.3}}}]}